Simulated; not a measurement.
{"formula": "Er2Cu(SO4)2(TeO3)2", "space_group": "P-1", "property": "effective masses", "method": {"name": "r²SCAN without spin–orbit coupling or phonons, as the bare bands' conductivity masses, averaged over each edge's carriers at 300 K", "program": "Our DFT code and BoltzTraP2 26.3.1", "known_error": "We have no test on magnets or on bands as narrow as its electrons' and holes', whose masses depend strongly on the functional, and whose real carriers often hop as small polarons."}, "notes": ["A carrier's mass is the harmonic mean over directions.", "The distance to the next band is the least at one k-point, among the states within 0.1 eV of the edge.", "Real 4f levels, which are left out, can lie within the gap, and then take the place of a band edge.", "The moments are held in their order, which a real crystal may have lost at 300 K. Another order, even of nearly the same energy, can halve or double a heavy mass.", "Values are capped at 50 mₑ. A heavier mass is only rough, and the interpolation's noise can make it far too light.", "The remaining notes are on the crystal's structure and ground state.", "Er is calculated as trivalent, with its 4f electrons held in the core, so their moment and levels are left out. Its PAW file is pslibrary's, regenerated with an added f projector that was set by agreement with VASP.", "The ground state's values with spin–orbit coupling are our DFT code's without it, plus the changes that VASP finds in r²SCAN, since our DFT code can't add it with our PAW files that hold 4f electrons in the core.", "r²SCAN can choose the wrong magnetic order, or give one to a crystal that really has none."], "caution": "Some of these results are doubtful; see the notes after them.", "values": {"electron_mass_mₑ": "over 50", "electron_masses_by_direction_mₑ": {"at 15° from the normal to the bc plane": 39, "at 12° from [01−1]": "over 50", "at 11° from [1−1−1]": "over 50"}, "electron_density_of_states_mass_mₑ": 19, "effective_density_of_conduction_states_at_300_K_per_cm3": 2.1e+21, "distance_to_the_next_conduction_band_of_its_spin_eV": 2.13, "hole_mass_mₑ": "over 50", "hole_masses_by_direction_mₑ": {"at 2° from [10−1]": 28, "at 15° from [110]": "over 50", "at 15° from [1−11]": "over 50"}, "hole_density_of_states_mass_mₑ": 17, "effective_density_of_valence_states_at_300_K_per_cm3": 1.8e+21, "distance_to_the_next_valence_band_of_its_spin_eV": 0.32}, "structure": {"cell": {"a": 5.139, "b": 7.79, "c": 8.068, "alpha": 62.44, "beta": 74.02, "gamma": 85.17}, "sites": [["Er", "2i", 0.0657, 0.2506, 0.5212], ["Cu", "1a", 0, 0, 0], ["Te", "2i", 0.4931, 0.726, 0.1545], ["S", "2i", 0.2581, 0.7466, 0.749], ["O", "2i", 0.1431, 0.7424, 0.9377], ["O", "2i", 0.1481, 0.5843, 0.7364], ["O", "2i", 0.176, 0.9226, 0.5923], ["O", "2i", 0.2517, 0.9275, 0.1588], ["O", "2i", 0.2507, 0.5581, 0.3902], ["O", "2i", 0.2709, 0.1874, 0.7534], ["O", "2i", 0.4446, 0.2603, 0.289]], "relaxed_in": "r²SCAN", "starting_structure": "a measured one from the Crystallography Open Database"}, "ground_state": {"method": "r²SCAN", "program": "our DFT code", "energy_above_hull_meV_per_atom": 0, "magnetic_order_without_4f_moments": "antiferromagnetic"}, "notes_on_the_results": {"notes": ["Electrons: 39.0 mₑ at 15° from the normal to the bc plane, 220 at 12° from [01−1] and 1100 at 11° from [1−1−1], with a harmonic mean of 96. Their density-of-states mass, with all bands and valleys, is 18.9 mₑ. At the edge's own wavevector, the next band of its spin lies 2.36 eV higher. Among the states within 0.1 eV of the edge, that vertical distance falls to about 2.13 eV.", "Holes: 28.0 mₑ at 2° from [10−1], 240 at 15° from [110] and 360 at 15° from [1−11], with a harmonic mean of 70. Their density-of-states mass, with all bands and valleys, is 17.3 mₑ. At the edge's own wavevector, the next band of its spin lies 0.39 eV lower. Among the states within 0.1 eV of the edge, that vertical distance falls to about 0.32 eV.", "The gap of these bands, 1.66 eV, is well under HSE06's, 4.34, but HSE06 can overstate the gaps of such compounds, so either may be the nearer.", "The magnetic cell is twice as large as the crystal's primitive cell. That folds the bands, so the next band can be the same one, brought from another wavevector.", "The remaining notes are on the crystal's structure and ground state.", "Without a U, the gap in r²SCAN of a compound with moments on an open d shell can be several times too narrow."]}, "run_times": {"this_property": ["Our DFT code, r²SCAN single point with band energies, 5 runs (42 atoms, 96 k-points, spin-polarised): from 84 s (bands at 2 k-points) to 3.6 min (bands at 320 k-points) on 16 vCPUs (AMD EPYC), summing to 11 min.", "BoltzTraP2, band interpolation and Boltzmann transport (42 atoms, 6 bands, 51 irreducible k-points): 5 s on 4 vCPUs (AMD EPYC).", "Together these used 3.1 vCPU-hours."]}}